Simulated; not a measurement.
{"formula": "HfZrCSe", "space_group": "P-3m1", "property": "relaxed structure and formation energy", "method": {"name": "r²SCAN", "program": "dft", "known_error": "On compounds other than oxides and halides in our tests, it missed measured formation enthalpies by 0.06 eV per atom and volumes by 1.6% on average. Its competing phases and elements may have used any of our builds. Put on one zero, their energies agreed within 0.13 meV per atom in nine of ten, but about one magnetic run in fifty ended in another state."}, "notes": ["A learned potential took the relaxation's first steps, and DFT finished it. No distortion of lower symmetry was looked for, except any that an order of spins or orbitals brings, so the crystal may be unstable against one.", "The values with spin–orbit coupling rest on a further run, with no atom moved. All the others leave it out.", "The hull is built from a list of measured and predicted phases of these elements, in the same method. Most of those were relaxed by a learned potential and then loosely by DFT, which in a few left the potential's cell as it was.", "In our tests the cohesive energies of 22 transition metals missed by 0.4 eV per atom on average, and a compound carries its elements' errors in proportion.", "The states at the Fermi level are averaged over about 0.1 eV.", "A label such as C1 counts that element's sites, in the structure's order."], "values": {"formation_energy_eV_per_atom": -1.349, "energy_above_hull_meV_per_atom": 1, "cohesive_energy_eV_per_atom": 6.9, "band_gap_eV": 0.0, "states_at_fermi_level_per_eV_per_atom": 0.17, "unenhanced_sommerfeld_coefficient_mJ_per_K2_per_mol_of_atoms": 0.4, "density_g_per_cm3": 9.26, "volume_Å3_per_atom": 16.17, "magnetic_order": "none", "formation_energy_with_spin_orbit_eV_per_atom": -1.347, "band_gap_with_spin_orbit_eV": 0.0, "states_at_fermi_level_with_spin_orbit_per_eV_per_atom": 0.17, "dimensions_of_bonding": 3, "is_polar": false, "nearest_neighbours_Å": {"Hf–C": 2.32, "Zr–C": 2.33, "Hf–Se": 2.76}, "neighbours": {"Hf": "3 C at 2.32 Å, 3 Se at 2.76 Å and 9 Hf (3 at 3.08 and 6 at 3.46 Å) [HfC₃Se₃ octahedron, angles 78 to 97°]", "Zr": "3 C at 2.33 Å, 3 Se at 2.80 Å and 9 Zr (3 at 3.12 and 6 at 3.46 Å) [ZrC₃Se₃ octahedron, angles 76 to 96°]", "C1": "6 Hf at 2.32 Å", "C2": "6 Zr at 2.33 Å", "Se": "3 Hf at 2.76 Å and 3 Zr at 2.80 Å"}, "shortest_distances_of_other_pairs_Å": {"Hf–Zr": 3.87}, "lowest_mixture_of_other_formulas": [{"formula": "HfZr3C2Se2", "space_group": "P3m1", "share_of_atoms": 0.5, "formation_energy_eV_per_atom": -1.37, "structure_is_from": "OQMD"}, {"formula": "Hf3ZrC2Se2", "space_group": "P3m1", "share_of_atoms": 0.5, "formation_energy_eV_per_atom": -1.329, "structure_is_from": "OQMD"}], "energy_above_that_mixture_meV_per_atom": 1}, "structure": {"cell": {"a": 3.458, "c": 12.493}, "sites": [["Hf", "2d", "1/3", "2/3", 0.094], ["Zr", "2d", "1/3", "2/3", 0.4039], ["C", "1a", 0, 0, 0], ["C", "1b", 0, 0, 0.5], ["Se", "2d", "1/3", "2/3", 0.7537]], "relaxed_in": "r²SCAN", "before_relaxation": {"source": "a calculated one from the Open Quantum Materials Database", "space_group": "P-3m1", "cell": {"a": 3.457, "c": 12.58}, "sites": [["Hf", "2d", "1/3", "2/3", 0.0941], ["Zr", "2d", "1/3", "2/3", 0.4035], ["C", "1a", 0, 0, 0], ["C", "1b", 0, 0, 0.5], ["Se", "2d", "1/3", "2/3", 0.7538]]}}, "notes_on_the_results": {"notes": ["Through its 3 C and 3 Se, Hf shares a face with 1 Zr, edges with 9 Hf, and corners with 3 Hf (Hf–C–Hf 180°) and 6 Zr. Through its 3 C and 3 Se, Zr shares a face with 1 Hf, edges with 9 Zr, and corners with 6 Hf and 3 Zr (Zr–C–Zr 180°).", "The formation energy is relative to hcp Hf, ω-Zr (lower in r²SCAN than its usual form), graphite and trigonal Se.", "Another structure of this formula, one from OQMD in space group P6_3mc, lies 3 meV per atom below the crystal, which counts as a tie, and has nearly the same volume.", "No lower state came from starting with parallel spins.", "Its electrons could fill whole bands, but these overlap the next by at least 0.94 eV."]}, "run_times": {"relaxation_and_ground_state": ["The learned potential PET-MAD, first guess at the structure, which DFT may not use (8 atoms): 12 s on 4 vCPUs (AMD EPYC).", "r²SCAN single point, 5 runs (8 atoms): from 11 s (98 k-points, spin-polarised) to 20 s (300 k-points, spin-polarised, light settings) on 4 vCPUs, summing to 80 s.", "r²SCAN relaxation (8 atoms, 363 k-points, 6 steps): 9 s on 16 vCPUs (AMD EPYC).", "r²SCAN single point with band energies (8 atoms, 450 k-points, bands at 182 k-points): 9 s on 16 vCPUs (AMD EPYC).", "r²SCAN single point with density of states (8 atoms, 225 k-points, 1,800-point k-mesh for the density of states): 20 s on 4 vCPUs (AMD EPYC).", "r²SCAN+SOC single point with density of states (8 atoms, 225 k-points, 1,800-point k-mesh for the density of states): 22 s on 16 vCPUs (Intel Xeon).", "Together these used 18 vCPU-minutes."]}}